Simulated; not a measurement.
{"formula": "Ba2La2Cu2Ti2O11", "space_group": "P4/mmm", "property": "electronic permittivity and Born charges", "method": {"name": "HSE06 perturbation theory, with the ions held, on the structure from r²SCAN, in its magnetic order", "program": "dft", "known_error": "In our tests of HSE06 on 15 magnetic insulators, beside four in which it gave no value or didn't finish, the electronic permittivity was typically 6% from the measured one, and no crystal's mean error was much over 10%, except in two compounds of Eu, whose values were 20 and 51% too high."}, "notes": ["The indices and the reflectance, at normal incidence, hold well below the gap and above the vibrations, and the polarisability is by Clausius and Mossotti's relation. A single permittivity is a mean over directions, and the single index and the reflectance follow from the mean electronic permittivity. The principal indices are listed lowest first, and the birefringence is their spread.", "Tensors have x along a and y in the plane of a and b, and a Born tensor is that of the atom at its site's listed position, with a row for each direction of the field. An element's sites are numbered in the structure's order.", "The structure's stability wasn't tested in HSE06.", "The remaining notes are on the crystal's structure and ground state.", "r²SCAN can choose the wrong magnetic order, or give one to a crystal that really has none."], "caution": "Some of these results are doubtful; see the notes after them.", "values": {"electronic_permittivity": 5.0, "refractive_index": 2.24, "principal_refractive_indices": [2.155, 2.275, 2.275], "birefringence": 0.12, "reflectance_below_the_gap": 0.146, "electronic_polarisability_Å3_per_formula_unit": 33.4, "electronic_permittivity_tensor": [[5.18, 0, 0], [0, 5.18, 0], [0, 0, 4.65]], "born_charges_e": [{"site": "Ba", "mean": 2.88, "tensor": [[2.78, 0, 0], [0, 2.78, 0], [0, 0, 3.08]]}, {"site": "La1", "mean": 4.08, "tensor": [[4.35, 0, 0], [0, 4.35, 0], [0, 0, 3.55]]}, {"site": "La2", "mean": 4.19, "tensor": [[3.9, 0, 0], [0, 3.9, 0], [0, 0, 4.76]]}, {"site": "Cu", "mean": 2.12, "tensor": [[2.5, 0, 0], [0, 2.5, 0], [0, 0, 1.38]]}, {"site": "Ti", "mean": 5.91, "tensor": [[6.12, 0, 0], [0, 6.12, 0], [0, 0, 5.48]]}, {"site": "O1", "mean": -2.97, "tensor": [[-2.48, 0, 0], [0, -2.48, 0], [0, 0, -3.96]]}, {"site": "O2", "mean": -2.71, "tensor": [[-2.03, 0, 0], [0, -2.03, 0], [0, 0, -4.09]]}, {"site": "O3", "mean": -2.97, "tensor": [[-4.96, 0, 0], [0, -2.14, 0], [0, 0, -1.79]]}, {"site": "O4", "mean": -2.46, "tensor": [[-2.88, 0, 0], [0, -2.27, 0], [0, 0, -2.22]]}]}, "structure": {"cell": {"a": 3.926, "c": 15.903}, "sites": [["Ba", "2g", 0, 0, 0.2657], ["La", "1a", 0, 0, 0], ["La", "1b", 0, 0, 0.5], ["Cu", "2h", 0.5, 0.5, 0.3898], ["Ti", "2h", 0.5, 0.5, 0.1274], ["O", "1c", 0.5, 0.5, 0], ["O", "2h", 0.5, 0.5, 0.2429], ["O", "4i", 0, 0.5, 0.1152], ["O", "4i", 0, 0.5, 0.4004]], "relaxed_in": "r²SCAN", "starting_structure": "a calculated one from the Materials Project"}, "ground_state": {"method": "r²SCAN", "program": "dft", "energy_above_hull_meV_per_atom": 0, "magnetic_order": "antiferromagnetic"}, "notes_on_the_results": {"notes": ["Where the gap without exact exchange is narrow or closed, as it is here, HSE06's electronic permittivity can be far off.", "The remaining notes are on the crystal's structure and ground state.", "Without a U, the gap in r²SCAN of a compound with moments on an open d shell can be several times too narrow."]}, "run_times": {"this_property": ["HSE06 single point (38 atoms, 16 k-points, spin-polarised): 31 s on 16 vCPUs (AMD EPYC).", "HSE06 DFPT permittivity and Born charges with their ground state (38 atoms, 16 k-points, further k-points of its own for the field's response, spin-polarised): 13 min on 32 vCPUs (Intel Xeon).", "Together these used 6.8 vCPU-hours."]}}